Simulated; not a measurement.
{"material": "amorphous Ge₁₃Sb₆Te₈₁", "family": "selector and phase-change alloys", "design": {"base": "Te", "second": "Sb", "second_percent": 6, "third": "Ge", "third_percent": 13, "fourth": null, "fourth_percent": 0}, "nominal_atomic_percent": {"Ge": 13.0, "Sb": 6.0, "Te": 81.0}, "method": "One cell of this glass, which learned potentials quenched from the melt and DFT then relaxed. One cell's values scatter about the glass's. The melts were cooled under a load, which was chosen to bring six trial glasses near their measured densities. So fast a quench leaves more disorder than a real glass has, and the composition may really crystallise or unmix. VASP then calculated the cells in r²SCAN+rVV10 at one k-point, without spin. A cell counts as relaxed if no force is over 0.15 eV/Å. A learned potential proposes how the ions follow a strain or a field, and directions in which it slides are pinned. That can leave one cell's modulus a fifth too high. The moduli are Voigt's averages, an upper bound. Neighbours are counted within 0.4 Å of the sum of their covalent radii but not across four-membered rings, and their means are over the atoms. The mean bond length averages each kind of bond's median. The formation energy is from the elements' crystals and molecules, whose runs had their own cutoff and k-meshes, with no correction. The electrons' responses are plain r²SCAN's. The spectrum is of independent electrons on a finer mesh, with the empty bands raised by HSE06's shift. Tauc's line is fitted where α is 100,000 to 400,000 per cm. The index is at 1550 nm, from that spectrum alone. The index leaves out the defects' absorption, below the Tauc gap or under 0.25 eV in r²SCAN. A nearly gapless cell's index can be a fifth from the others'.", "check_against_measurements": {"summary": "Against measurements on chalcogenide films and glasses, this method's mean error, and its root-mean-square error in a change, were: density 3% low and 4% (32 cases, and 1 with no value); Young's modulus 14% low and 20% (32 cases); index 7% high and 11% (18 cases); dielectric constant κ 4% high and 24% (8 cases, and 2 with no value); Tauc gap 22% low and 29% (27 cases). Over amorphous materials of all sorts, they were 1% high and 2% for 50 bond lengths, and 1% high and 13% for 53 coordination numbers. Between like materials the Tauc gap did no better than predicting no change. There were too few cases to judge dielectric constant κ. No formation energy or thermal conductivity was compared.", "properties": {"density": {"bar": "met", "least_change_taken_as_resolved": "10%"}, "Young's modulus": {"bar": "missed, with an error in a change of 20%, against a bar of 13% and 44% for predicting no change", "least_change_taken_as_resolved": "22%"}, "refractive index": {"bar": "missed, with an error in a change of 11%, against a bar of 3.5% and 22% for predicting no change", "least_change_taken_as_resolved": "13%"}, "mean bond length": {"bar": "missed, with an error in a change of 2.7% among films, against a bar of 2% and 22% for predicting no change", "least_change_taken_as_resolved": "4%"}, "mean coordination number": {"bar": "missed, with an error in a change of 13% (15% among films), against a bar of 10% and 69% for predicting no change", "least_change_taken_as_resolved": "17%"}}, "failed": {"Tauc gap, between like materials": "an error in a change of 29%, against a bar of 9% and 24% for predicting no change"}}, "atoms_in_the_cell": {"Ge": 13, "Sb": 6, "Te": 81}, "density_g_per_cm3": 5.716, "youngs_modulus_gpa": 20.962, "mean_coordination": 2.62, "mean_bond_length_angstrom": 2.825, "formation_energy_ev_per_atom": 0.075, "refractive_index": 5.176, "tauc_gap_ev": 0.478, "bulk_modulus_gpa": 19.238, "shear_modulus_gpa": 7.95, "hse06_gap_between_levels_at_gamma_ev": 0.371, "failures": ["It gave no response to a field. Its gap in r²SCAN is under 0.25 eV, which is too narrow for a finite field."], "structure_from_the_learned_potential": {"cubic_cell_side_angstrom": 15.062, "positions_angstrom": {"Ge": [[14.901, 8.592, 0.424], [9.027, 10.512, 7.823], [1.106, 6.126, 12.93], [4.632, 7.041, 5.173], [8.816, 5.96, 0.295], [6.542, 8.161, 12.648], [4.93, 11.925, 0.709], [14.239, 11.066, 9.685], [12.096, 4.583, 7.649], [0.892, 9.398, 8.846], [3.003, 0.854, 6.251], [5.253, 10.054, 8.029], [9.568, 12.297, 2.435]], "Sb": [[7.907, 11.591, 11.568], [11.864, 3.644, 13.71], [7.37, 6.436, 8.113], [3.6, 5.278, 0.38], [7.478, 8.752, 2.487], [3.952, 3.193, 9.038]], "Te": [[2.201, 6.993, 4.191], [11.831, 10.989, 2.721], [13.322, 3.173, 10.093], [1.394, 9.88, 6.341], [13.677, 6.673, 12.499], [6.209, 12.459, 7.675], [11.393, 12.614, 13.756], [9.611, 2.622, 12.416], [10.829, 7.761, 5.43], [14.063, 6.057, 6.513], [10.635, 1.63, 5.15], [11.352, 8.811, 8.172], [7.093, 9.046, 9.662], [9.146, 14.297, 8.066], [5.562, 14.474, 13.394], [14.92, 13.507, 4.141], [4.131, 13.359, 3.644], [12.164, 9.933, 10.841], [7.065, 1.088, 4.336], [6.515, 5.757, 3.854], [5.024, 2.763, 0.675], [14.795, 9.256, 2.897], [5.381, 10.628, 13.234], [13.054, 0.626, 13.644], [11.101, 3.215, 1.349], [4.954, 9.664, 5.4], [3.208, 1.322, 11.075], [10.507, 4.515, 5.257], [13.298, 5.085, 3.903], [11.13, 10.034, 14.836], [6.503, 7.231, 0.206], [7.985, 3.904, 6.63], [4.219, 9.732, 2.079], [14.968, 0.813, 0.787], [7.437, 0.622, 9.963], [13.199, 1.581, 6.136], [7.439, 0.179, 1.734], [10.422, 12.307, 6.011], [9.967, 5.822, 13.039], [2.093, 13.595, 6.991], [2.193, 8.044, 14.424], [2.366, 0.029, 14.689], [2.34, 4.592, 2.923], [15.011, 1.724, 11.837], [14.465, 2.585, 3.869], [13.336, 6.531, 0.211], [13.74, 10.282, 6.005], [3.316, 9.658, 9.824], [10.718, 0.168, 11.586], [9.301, 9.151, 12.507], [13.899, 10.451, 13.954], [8.073, 12.356, 4.539], [5.319, 1.282, 7.394], [13.409, 13.322, 1.822], [10.157, 14.761, 1.787], [5.386, 2.19, 12.854], [4.546, 6.21, 7.607], [5.089, 3.147, 3.794], [0.92, 0.003, 9.156], [1.77, 11.535, 3.239], [9.146, 3.258, 9.141], [10.562, 6.295, 9.165], [10.297, 12.222, 9.791], [8.194, 8.526, 5.711], [2.378, 6.029, 10.665], [6.865, 4.575, 10.376], [8.673, 13.557, 13.602], [2.688, 11.625, 12.131], [8.335, 3.523, 1.103], [11.907, 0.973, 9.091], [5.671, 13.492, 10.367], [0.176, 12.95, 11.203], [13.499, 12.502, 7.636], [10.05, 7.458, 2.045], [1.479, 2.641, 7.452], [2.954, 0.791, 3.596], [4.708, 5.709, 12.375], [2.132, 12.339, 14.874], [8.073, 11.0, 0.715], [14.853, 7.071, 9.35], [1.47, 3.922, 14.261]]}}, "structure_relaxed_by_dft": {"cubic_cell_side_angstrom": 15.168, "positions_angstrom": {"Ge": [[14.914, 8.736, 0.291], [9.102, 10.621, 7.909], [1.14, 6.257, 12.908], [4.62, 7.03, 5.332], [8.659, 5.969, 0.342], [6.691, 8.148, 12.751], [4.909, 12.167, 0.59], [14.326, 11.097, 9.647], [12.155, 4.507, 7.679], [0.93, 9.462, 8.735], [3.186, 0.783, 6.359], [5.294, 10.176, 8.239], [9.676, 12.413, 2.409]], "Sb": [[7.908, 11.718, 11.665], [11.969, 3.665, 13.929], [7.443, 6.492, 8.243], [3.472, 5.29, 0.646], [7.553, 8.905, 2.478], [3.988, 3.115, 9.127]], "Te": [[2.254, 7.078, 4.238], [11.955, 11.156, 2.682], [13.569, 3.121, 10.316], [1.457, 10.047, 6.211], [13.808, 6.777, 12.379], [6.589, 12.497, 7.85], [11.412, 12.787, 13.681], [9.686, 2.915, 12.556], [10.823, 7.878, 5.412], [14.098, 5.872, 6.337], [10.662, 1.534, 5.348], [11.524, 8.781, 8.119], [7.17, 9.071, 9.751], [9.183, 14.427, 8.01], [5.59, 14.682, 13.511], [14.982, 13.643, 4.132], [4.199, 13.398, 3.455], [12.13, 10.053, 10.874], [7.184, 1.179, 4.357], [6.53, 5.811, 3.981], [5.011, 2.797, 0.684], [14.917, 9.356, 2.778], [5.446, 10.613, 13.287], [13.019, 0.795, 13.864], [11.012, 3.338, 1.427], [4.963, 9.668, 5.644], [3.168, 1.21, 11.143], [10.498, 4.395, 5.36], [13.304, 4.727, 3.865], [11.197, 10.14, 14.821], [6.42, 7.383, 0.272], [7.975, 3.935, 6.739], [4.255, 10.046, 2.098], [15.143, 0.952, 0.952], [7.704, 0.81, 10.049], [13.195, 1.491, 6.398], [7.418, 0.128, 1.78], [10.381, 12.403, 6.043], [9.8, 5.825, 13.138], [2.217, 13.627, 7.137], [2.128, 8.163, 14.496], [2.228, 0.138, 14.672], [2.225, 4.561, 3.124], [15.146, 1.629, 12.082], [14.428, 2.163, 3.949], [13.295, 6.725, 15.139], [13.869, 10.388, 5.992], [3.27, 9.747, 9.958], [10.902, 0.213, 11.772], [9.641, 9.115, 12.656], [13.913, 10.51, 13.79], [8.103, 12.398, 4.487], [5.475, 1.178, 7.601], [13.48, 13.486, 1.822], [10.157, 14.916, 1.787], [5.37, 2.277, 12.966], [4.563, 6.113, 7.738], [5.117, 3.107, 3.873], [1.049, 15.106, 9.249], [1.762, 11.645, 3.183], [9.229, 3.237, 9.18], [10.63, 6.336, 9.174], [10.332, 12.388, 9.806], [8.207, 8.6, 5.853], [2.379, 6.143, 10.604], [6.905, 4.686, 10.576], [8.689, 13.665, 13.68], [2.757, 11.714, 12.188], [8.242, 3.479, 1.015], [12.372, 0.786, 9.434], [5.932, 13.627, 10.591], [0.258, 12.976, 11.202], [13.61, 12.605, 7.607], [10.0, 7.324, 2.124], [1.649, 2.657, 7.422], [2.998, 0.739, 3.698], [4.901, 5.988, 12.338], [2.179, 12.53, 14.959], [8.205, 11.059, 0.671], [15.107, 7.038, 9.268], [1.489, 4.057, 14.279]]}}, "run_times": ["melt and quench on a learned NEP in LAMMPS, and an anneal on PET-MAD-S 1.6, 6 runs (100 atoms): 604 to 1,083 s each on 4 vCPUs (AMD EPYC, Intel Xeon).", "r²SCAN+rVV10 relaxation in VASP, 6 runs (100 atoms): 1,095 to 2,800 s each on 16 vCPUs (AMD EPYC, Intel Xeon).", "r²SCAN response to a field in VASP (100 atoms): 2,198 s on 16 vCPUs (Intel Xeon).", "r²SCAN+rVV10 force constants in VASP (100 atoms): 685 s on 16 vCPUs (Intel Xeon).", "r²SCAN+rVV10 elastic constants in VASP, 6 runs (100 atoms): 974 to 2,271 s each on 16 vCPUs (AMD EPYC, Intel Xeon).", "HSE06 levels in VASP, 4 runs (100 atoms): 152 to 308 s each on 16 vCPUs (AMD EPYC, Intel Xeon).", "r²SCAN optical spectrum in VASP, 4 runs (100 atoms): 491 to 1,031 s each on 16 vCPUs (AMD EPYC, Intel Xeon).", "r²SCAN response to a field in VASP, with no result, 3 runs: 108 to 139 s each on 16 vCPUs (AMD EPYC)."]}